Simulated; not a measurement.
{"formula": "Fe6SiB2", "space_group": "Immm", "property": "magnetocrystalline anisotropy and orbital moments", "method": {"name": "r²SCAN with spin–orbit coupling, in the projected form, by second variation, summed by tetrahedra, without the spins' canting", "program": "dft", "known_error": "On 20 ferromagnetic metals in our tests, given their measured structures and orders, it had the measured easy direction for 16 and the anisotropy constant within a factor of two for 10, but another order can reverse its sign. r²SCAN has no unique form for spins that can tilt. On 60 random magnets with small cells, in the DFT code but with smearing, older PAW data and coarser k-meshes, the spin–orbit part in its multicollinear form, which we trust less, differed from the projected form's by a median of 21%, and had the other sign for 6."}, "notes": ["The anisotropy field is 2K/M, the magnetic hardness is √(K/μ₀M²), and the bound on the energy product is for a coercivity as large as that field.", "The anisotropy is for 0 K, and includes the dipolar energy. We haven't tested the orbital moments against measurements.", "An element's sites are numbered as they come in the structure.", "The remaining notes are on the crystal's structure and ground state.", "r²SCAN puts the magnetic metals Cr, Fe and Co too low in energy beside many of their compounds, so one that has been made can seem unstable, most of all where that element is among its competing phases.", "r²SCAN can give a metal moments that are too large, or that the real one lacks, and can choose the wrong order."], "values": {"anisotropy_constant_MJ_per_m3": 0.5, "anisotropy_energy_meV_per_magnetic_atom": 0.046, "easy_axis": "c", "hard_axis": "b", "direction_is_clear_of_the_k_point_error": true, "anisotropy_field_T": 0.71, "magnetic_hardness_parameter": 0.45, "bound_on_the_energy_product_kJ_per_m3": 594, "spin_magnetisation_T": 1.76, "orbital_moments_μB": {"spins along c": {"Fe1": 0.053, "Fe2": 0.057, "Fe3": 0.049, "Si1": -0.002, "B1": -0.001}, "spins along a": {"Fe1": 0.055, "Fe2": 0.052, "Fe3": 0.053, "Si1": -0.002, "B1": -0.002}}}, "structure": {"cell": {"a": 6.641, "b": 6.911, "c": 7.832}, "sites": [["Fe", "8l", 0, 0.212, 0.2473], ["Fe", "8m", 0.3003, 0, 0.3233], ["Fe", "8n", 0.2893, 0.1949, 0], ["Si", "2a", 0, 0, 0], ["Si", "2c", 0.5, 0.5, 0], ["B", "4g", 0, 0.357, 0], ["B", "4j", 0.5, 0, 0.1146]], "relaxed_in": "r²SCAN", "starting_structure": "a calculated one from the Alexandria database"}, "ground_state": {"method": "r²SCAN", "program": "dft", "energy_above_hull_meV_per_atom": 73, "magnetic_order": "ferromagnetic"}, "notes_on_the_results": {"notes": ["Spin–orbit coupling is added to the collinear state by second variation. In r²SCAN the spin moments within atomic spheres are Fe1 2.53, Fe2 2.35, Fe3 2.20, Si1 −0.12, Si2 −0.11, B1 −0.15, B2 −0.12 μB.", "The easiest direction is c. Spins along a cost 0.046 meV per magnetic atom more, and along b, the hardest, 0.075. The barrier between the first two is K = 0.50 MJ/m³, to within about 0.03 from the k-points and how they are summed.", "In meV per magnetic atom, the energy along a less that along c is made of +0.048 from spin–orbit coupling in second variation with smearing, +0.005 from removing the smearing and −0.007 from the dipolar fields between the atoms (without a sample's shape). Half the change in each element's spin–orbit energy is Fe +0.047, Si +0.000, B +0.000. That splits what two elements cause together equally between them, and would add up to the first part if second order were exact.", "Orbital moments are means over a site's atoms, projected on orthogonalised (Löwdin) atomic orbitals, in second variation, and positive where parallel to the atom's spin.", "The dipolar part is summed over the spin density of the run without spin–orbit coupling. It leaves out each atom's field on itself, taking an atom to be all the points that lie nearest to it.", "In its projected form, r²SCAN sees the spin density only along the direction that is being tested, so a tilt of the spins away from that direction has no exchange field. Symmetry lets the spins cant when they lie along some of these directions. The projected form leaves out the energy of that canting, which can exceed the whole anisotropy, and reverse its sign.", "The finest k-mesh has 1,728 points. The directions' energies are summed on it by tetrahedra, which have no smearing but converge more slowly with the k-mesh. The density, the spin and orbital moments and the elements' shares have a Gaussian smearing of 0.1 eV. The PAW data and the cutoff, of 561 eV, are the defaults of the DFT code."]}, "run_times": {"this_property": ["r²SCAN single point (18 atoms, 6×6×6 k-mesh, spin-polarised): 45 s on 8 vCPUs (Intel Xeon).", "NumPy and SciPy, dipolar sum over the spin density: 19 s on 8 vCPUs (Intel Xeon).", "r²SCAN single point with force-theorem magnetic anisotropy, continued from the converged state (18 atoms, 6×6×6 k-mesh, 12×12×12 k-mesh for the non-self-consistent bands, spin-polarised): 7.8 min on 8 vCPUs (Intel Xeon).", "Together these used 71 vCPU-minutes."]}}